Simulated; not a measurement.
{"formula": "Tl2Ag2USe4", "space_group": "C2/m", "property": "refractive index and optical absorption", "method": {"name": "r²SCAN+rVV10 by independent particles, moved to HSE06's gap, without excitons, local fields, phonons or spin–orbit coupling", "program": "dft", "known_error": "We have no test on magnets, and in our tests on 54 other crystals with direct gaps over 1.2 eV, it missed the refractive index measured below the gap by 3% on average."}, "notes": ["Spin–orbit coupling, which is left out, splits a partly filled f shell, and may change the gap and this spectrum markedly.", "The onsets share the error of HSE06's gap. We have no test on such magnets, and in our tests on four magnetic dioxides of actinides HSE06 missed the measured gap by 0.3 eV on average.", "Coordinates of k are in the reciprocal axes of the conventional cell.", "The remaining notes are on the crystal's structure and ground state.", "A partly filled 5f shell has several states in r²SCAN, and a calculation can end in one that is up to 0.1 eV per atom above the lowest, with another gap and another ranking of the magnetic orders.", "The ground state's moments on uranium are the spins alone, without the orbital moments that spin–orbit coupling brings. The real moments on uranium, and their order, may be quite different, or they may vanish.", "r²SCAN puts the filled 5f levels of uranium too high and the empty ones too low, so the real gap may be much wider than r²SCAN's.", "With spin–orbit coupling a gap in r²SCAN+rVV10 is usually too narrow, so it needn't be nearer the real one than the gap without.", "r²SCAN+rVV10 can choose the wrong magnetic order, or give one to a crystal that really has none."], "caution": "Some of these results are doubtful; see the notes after them.", "values": {"refractive_index_at_long_wavelengths": 2.92, "electronic_permittivity": 8.51, "refractive_index_at_589_nm": 3.33, "refractive_index_at_589_nm_by_polarisation": {"nearly perpendicular to the bc plane": 3.14, "at 7° from c": 3.36, "along b": 3.49}, "birefringence_at_long_wavelengths": 0.136, "birefringence_at_589_nm": 0.345, "abbe_number": null, "onset_of_direct_absorption_at_1_per_μm_eV": 1.69, "onset_above_band_gap_eV": 0.09, "onset_of_direct_absorption_at_10_per_μm_eV": 2.47, "direct_absorption_at_589_nm_per_μm": 3.3, "efficiency_of_an_ideal_solar_cell_0.5_μm_thick_by_direct_absorption_percent": 26.0}, "structure": {"cell": {"a": 14.464, "b": 4.274, "c": 9.459, "beta": 127.14}, "sites": [["Tl", "4i", 0.3702, 0, 0.2917], ["Ag", "4i", 0.3076, 0, 0.6277], ["U", "2a", 0, 0, 0], ["Se", "4i", 0.0719, 0, 0.3539], ["Se", "4i", 0.3453, 0, 0.9383]], "relaxed_in": "r²SCAN+rVV10", "starting_structure": "a measured one from the Crystallography Open Database"}, "ground_state": {"method": "r²SCAN+rVV10", "program": "dft", "energy_above_hull_meV_per_atom": 0, "magnetic_order": "ferromagnetic"}, "notes_on_the_results": {"notes": ["Every transition is moved up by 0.98 eV, which makes the least direct gap 1.64 eV, as in HSE06. The band gap in HSE06 is 1.60 eV, and without phonons nothing is absorbed between the two.", "The transition across r²SCAN+rVV10's least direct gap, at a point near k = (1, 0, −0.27), is weak: its Kane energy 2|p|²/m is 0.13 eV, as a mean over polarisations. The first transition at that point whose mean Kane energy is 1 eV or more lies 1.09 eV higher.", "Some polarisation reaches 1 per μm at 1.64 eV, and at 1.85 eV all of them do, a spread of 0.21 eV. The first polarisation lies along b and the last along a, 90° apart.", "Up to 9 eV, the mean ε₂, smoothed, has a peak of 14 at 5.1 eV.", "Light of 589 nm lies above the direct gap, so the index there is the real part of a complex one, which we haven't tested and which can change fast with the wavelength. The mean index rises by 0.0922 from 656 to 486 nm, for an Abbe number of 25.3, which doesn't count, since the crystal absorbs at or near those wavelengths.", "Sunlight (AM1.5G) offers 25.4 mA/cm² above the band gap of 1.60 eV, of which a film 500 nm thick on a mirror, with no reflection at its front, absorbs 21.7. With only the radiative loss of a perfect absorber with that gap, a film's efficiency would be 26.0%. That is as uncertain as the absorption near the edge.", "The shift exceeds the gap that it corrects, so the strength of the absorption near the edge is uncertain. Where that absorption is strong, the index is uncertain too, even at long wavelengths. In a magnet one shift for all transitions is crude, and those within an ion's own shell, which colour many such crystals, are missing. With Tl and uranium, spin–orbit coupling could lower the edge by anything from almost nothing to about 1.2 eV, depending on which states form it. If p, d or f levels of Tl and uranium form a band edge, spin–orbit coupling mixes them, which can brighten a weak or forbidden transition, though not one that parity forbids, and can shrink the spread between polarisations. r²SCAN+rVV10 misplaces the f levels of uranium, so the transitions from or to them are unreliable."]}, "run_times": {"this_property": ["HSE06 single point with band energies, 2 runs (9 atoms, 36 k-points, bands at 7 k-points, spin-polarised): 6.5 to 14 min each on 16 vCPUs (AMD EPYC).", "PBEsol+U single point, 3 runs (9 atoms, 16 k-points, spin-polarised): 12 to 94 s each on 4 vCPUs (AMD EPYC), summing to 2.4 min.", "PBEsol+U search for the lowest filling of the orbitals (9 atoms, 16 k-points, spin-polarised, light settings): 3.2 min on 4 vCPUs (AMD EPYC).", "r²SCAN+rVV10 single point with independent-particle optics (9 atoms, 432 k-points, 55 empty bands, spin-polarised): 15 min on 32 vCPUs (AMD EPYC).", "r²SCAN+rVV10 single point with independent-particle optics (9 atoms, 432 k-points, 1 k-point for the optics, 27 empty bands, spin-polarised): 9.2 min on 16 vCPUs (AMD EPYC).", "Together these used 16 vCPU-hours."]}}